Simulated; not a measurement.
{"formula": "ZnInGaTe2S2", "space_group": "C2", "property": "refractive index and optical absorption", "method": {"name": "r²SCAN+rVV10 by independent particles, moved to HSE06's gap, without excitons, local fields, phonons or spin–orbit coupling", "program": "dft", "known_error": "In our tests on 54 crystals with direct gaps over 1.2 eV, it missed the refractive index measured below the gap by 3% on average, while Abbe numbers were about a quarter too high, and absorption near the edge was often only half the measured."}, "notes": ["If p, d or f levels of Te form a band edge, spin–orbit coupling mixes them, which can shrink the spread between polarisations.", "The onsets share the error of HSE06's gap. In our tests on 150 semiconductors to which it gave 1 to 4 eV, HSE06 missed the measured gap by 0.3 eV on average, and was up to about 1 eV too narrow in ionic ones.", "The remaining notes are on the crystal's structure and ground state.", "The gap in r²SCAN+rVV10 is typically 20 to 30% too narrow, by our tests."], "caution": "Some of these results are doubtful; see the notes after them.", "values": {"refractive_index_at_long_wavelengths": 2.67, "electronic_permittivity": 7.13, "refractive_index_at_589_nm": 2.98, "refractive_index_at_589_nm_by_polarisation": {"along b": 2.89, "at 20° from c": 2.98, "at 64° from a": 3.06}, "birefringence_at_long_wavelengths": 0.114, "birefringence_at_589_nm": 0.173, "abbe_number": null, "onset_of_direct_absorption_at_1_per_μm_eV": 2.24, "onset_above_band_gap_eV": 0.43, "onset_of_direct_absorption_at_10_per_μm_eV": 2.86, "direct_absorption_at_589_nm_per_μm": 0.54, "efficiency_of_an_ideal_solar_cell_0.5_μm_thick_by_direct_absorption_percent": 17.4}, "structure": {"cell": {"a": 8.082, "b": 10.972, "c": 5.886, "beta": 133.28}, "sites": [["Zn", "2a", 0, 0, 0], ["In", "2a", 0, 0.5076, 0], ["Ga", "2b", 0, 0.7772, 0.5], ["Te", "4c", 0.2146, 0.1536, 0.4738], ["S", "4c", 0.2259, 0.8799, 0.9693]], "relaxed_in": "r²SCAN+rVV10", "starting_structure": "a calculated one from the Open Quantum Materials Database"}, "ground_state": {"method": "r²SCAN+rVV10", "program": "dft", "energy_above_hull_meV_per_atom": 62, "magnetic_order": "none"}, "notes_on_the_results": {"notes": ["Every transition is moved up by 0.44 eV, which makes the least direct gap 1.81 eV, as in HSE06. That is also its band gap.", "The transition across r²SCAN+rVV10's least direct gap, at Γ, is allowed: its Kane energy 2|p|²/m is 1.03 eV, as a mean over polarisations.", "Direct absorption that is under 1 per μm, but can still matter in a thick piece, begins at the least direct gap of 1.81 eV.", "Some polarisation reaches 1 per μm at 1.91 eV, and at 2.35 eV all of them do, a spread of 0.44 eV. The first polarisation lies at 13° from a and the last along b, 90° apart.", "Up to 9 eV, the mean ε₂, smoothed by 0.1 eV, has peaks of 6.8 at 3.5 eV and 12 at 5.6 eV.", "Light of 589 nm lies above the direct gap, so the index there is the real part of a complex one, which we haven't tested and which can change fast with the wavelength. The mean index rises by 0.2822 from 656 to 486 nm, for an Abbe number of 7.0, which doesn't count, since the crystal absorbs at or near those wavelengths.", "Sunlight (AM1.5G) offers 19.4 mA/cm² above the band gap of 1.81 eV, of which a film 500 nm thick on a mirror, with no reflection at its front, absorbs 12.6. With only the radiative loss of a perfect absorber with that gap, a film's efficiency would be 17.4%.", "Spin–orbit coupling, which is left out, narrows the least direct gap by 0.11 eV, and may move the onsets by as much."]}, "run_times": {"this_property": ["HSE06 single point with band energies (7 atoms, 75 k-points, bands at 3 k-points): 17 s on 16 vCPUs (AMD EPYC).", "r²SCAN+rVV10 single point with independent-particle optics (7 atoms, 90 k-points, 76 bands, k·p interpolation between the k-points): 45 s on 4 vCPUs (AMD EPYC).", "r²SCAN+rVV10 single point with independent-particle optics (7 atoms, 90 k-points, 1 k-point for the optics, 12 empty bands): 42 s on 4 vCPUs (AMD EPYC).", "Together these used 10 vCPU-minutes."]}}